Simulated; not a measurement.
{"formula": "Ir2PtZn6", "space_group": "P6/mmm", "property": "orbital make-up of the electronic states", "method": {"name": "r²SCAN, with Löwdin's projections of the states", "program": "our DFT code", "known_error": "In our tests on 61 crystals, our DFT code and VASP agreed within 0.05 eV on a centre and 1 point on a share nine times in ten, but another choice of orbitals often changes a share by 10 to 60% of itself, and typically moves a centre by 0.1 eV, or by 0.3 for an early metal's d and 0.7 for a metal's p."}, "notes": ["Our DFT code projects the states on free atoms' orbitals, made orthogonal by Löwdin's method, and our own script averages over energy, so counts and shares are approximate.", "A shell's centre is the mean energy of the middle 80% of its filled states, over all its element's atoms, and its marks are the means around their 10% and 90% points. Its count includes its share of the bonds, so a formally empty shell has one too.", "In our tests against measurement (in arXiv:1505.05245 and arXiv:2007.11150), r²SCAN put the d states of Zn and Cd 1.6 to 3.2 eV too high.", "Energies are from the Fermi level, and states are counted down to −12 eV, or −17 for Zn 3d. A shell may have gaps between its marks, so its centre is a mean and needn't be a level. Weight in a distant band can pull a mark far out, and the centre too.", "Densities of states are of both spins, and are converged to about 5%, except beside narrow peaks and in dips. Those at the Fermi level are averaged over about 0.1 eV, so beside a steep edge they take in its tail.", "These states are calculated without spin–orbit coupling, which would split Ir 5d and Pt 5d."], "caution": "Some of these results are doubtful; see the notes after them.", "structure": {"cell": {"a": 7.184, "c": 2.755}, "sites": [["Ir", "2c", "1/3", "2/3", 0], ["Pt", "1a", 0, 0, 0], ["Zn", "6k", 0.3355, 0, 0.5]], "relaxed_in": "r²SCAN", "starting_structure": "a calculated one from the Alexandria database"}, "values": {"filled_shells": {"Ir 5d": {"electrons_per_atom": 8.5, "centre_eV": -2.64, "lower_mark_eV": -5.6, "upper_mark_eV": -0.7}, "Pt 5d": {"electrons_per_atom": 9.3, "centre_eV": -3.61, "lower_mark_eV": -6.3, "upper_mark_eV": -1.9}, "Zn 3d": {"electrons_per_atom": 10.0, "centre_eV": -7.77, "lower_mark_eV": -8.5, "upper_mark_eV": -6.9}}, "states_at_the_fermi_level_per_eV_per_atom": 0.28, "mean_states_per_eV_per_atom_in_ranges_from_the_fermi_level": {"−1.5 to 0 eV": 0.43, "−0.3 to 0 eV": 0.33, "0 to 0.3 eV": 0.26, "0 to 1.5 eV": 0.24}, "shares_at_the_fermi_level_percent": {"Ir 5d": 44, "Pt 5d": 8, "Zn 3d": 2, "the rest": 47}, "states_at_the_fermi_level_per_eV_per_atom_of_its_element": {"Ir 5d": 0.56, "Pt 5d": 0.2, "Zn 3d": 0.007}}, "ground_state": {"method": "r²SCAN", "program": "our DFT code", "energy_above_hull_meV_per_atom": 83, "magnetic_order": "none"}, "notes_on_the_results": {"notes": ["Within 1.5 eV of the Fermi level the density of states, per eV and atom and averaged over about 0.1 eV, is highest (0.65) at the lower end of that range. Within 1.5 eV of the Fermi level it is lowest (0.19) at +1.30 eV.", "The rest of the states lies in shells that aren't named, such as most elements' outer s, or in no orbital, as between the atoms. At the Fermi level it is so large that the named shells are a poor description. Most metals' empty p shells aren't projected on, so their neighbours' counts and shares take in part of that weight."]}, "run_times": {"this_property": ["Our DFT code, r²SCAN single point with density of states (9 atoms, 468 k-points, 2,904-point k-mesh for the density of states): 11 s on 16 vCPUs (AMD EPYC)."]}}